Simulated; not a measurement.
{"formula": "Ba3Cr2NpO9", "space_group": "P-3m1", "property": "Mössbauer parameters", "of": {"nucleus": "237Np"}, "method": {"name": "r²SCAN", "program": "dft", "known_error": "In our tests its isomer shifts missed 6 measured ones by 6 mm/s on average, of a range of 92."}, "notes": ["The parameters are for atoms at rest. They are calculated with harder PAW data than usual. Velocities are for the γ ray of 59.54 keV. They are calculated without the U, on the structure and in the magnetic order that r²SCAN+U gave. The coupling is eQVzz, for the ground level's tabulated quadrupole moment Q of +3886 mb (Stone, IAEA, INDC(NDS)-0833, 2021).", "The isomer shift is against NpAl₂, from the density at the nucleus by a straight line that is fitted to the measured shifts of 6 sites. So few sites, of which only one is in a metal, make the known error itself unsure. The one of Np(VI) was missed by 16 mm/s when it was left out of the fit. We haven't compared this nucleus's calculated couplings with measured ones.", "Spin–orbit coupling is left out, which can move the gradients at and beside Np. In our tests it moved some heavy elements' by next to nothing, and Bi's in Bi₂Se₃ by over half.", "The gradients are those of the magnetic state, whose order, uneven filling of the orbitals or slight distortion can give a site a gradient or an asymmetry that the structure's symmetry forbids.", "The line was fitted to shifts from −57 to +35 mm/s, so one outside that range may be further off.", "The remaining notes are on the crystal's structure and ground state.", "The ground state's moments on neptunium are the spins alone, without the orbital moments that spin–orbit coupling brings. The real moments on neptunium, and their order, may be quite different, or they may vanish.", "In our tests on oxides, the gap in r²SCAN with a U missed measured ones by 0.5 eV on average, and was about as often too wide as too narrow.", "With spin–orbit coupling a gap in r²SCAN+U is usually too narrow, so it needn't be nearer the real one than the gap without.", "r²SCAN+U can choose the wrong magnetic order, or give one to a crystal that really has none."], "caution": "The crystal's structure or ground state is in some doubt; see the notes after the results.", "values": {"sites": {"Np": {"isomer_shift_mm_per_s": -60, "quadrupole_coupling_mm_per_s": null}}}, "structure": {"cell": {"a": 5.752, "c": 7.121}, "sites": [["Ba", "1a", 0, 0, 0], ["Ba", "2d", "1/3", "2/3", 0.3093], ["Cr", "2d", "1/3", "2/3", 0.8478], ["Np", "1b", 0, 0, 0.5], ["O", "3e", 0.5, 0, 0], ["O", "6i", 0.1683, 0.8317, 0.6697]], "relaxed_in": "r²SCAN+U (U = 1 eV on Cr and 1 eV on Np)", "starting_structure": "a calculated one from the Alexandria database"}, "ground_state": {"method": "r²SCAN+U", "program": "dft", "energy_above_hull_meV_per_atom": 0, "magnetic_order": "antiferromagnetic"}, "notes_on_the_results": {"notes": ["At Np the calculation gives a quadrupole coupling eQVzz of −17.37 mm/s, from Vzz = −8.88 along c and η = 0, with Vzz in 10²¹ V/m².", "No quadrupole coupling is given as a value, since the f shell may be partly filled, and this calculation can't be relied on for which of its orbitals are filled.", "No hyperfine field is given, since at Np it usually comes mostly from the 5f electrons' orbital moment, which needs spin–orbit coupling.", "The remaining notes are on the crystal's structure and ground state.", "The electrons with a U may settle in several states, and this is the lowest that a search found in this cell."]}, "run_times": {"this_property": ["r²SCAN single point (30 atoms, 36 k-points, spin-polarised): 1.9 min on 4 vCPUs (Intel Xeon).", "r²SCAN single point (30 atoms, 144 k-points, spin-polarised): 64 s on 16 vCPUs (Intel Xeon).", "r²SCAN single point with electric field gradients (30 atoms, 144 k-points, spin-polarised, 800 eV cutoff): 2.3 min on 16 vCPUs (Intel Xeon).", "Together these used 61 vCPU-minutes."]}}